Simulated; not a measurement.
{"formula": "Ta4MoSe9S", "space_group": "R3m", "property": "Bader charges", "method": {"name": "r²SCAN+rVV10, with Bader's analysis of the density", "program": "our DFT code", "known_error": "In our tests on over 100 crystals, our DFT code's and VASP's mean charges of an element differed by 0.01 e in the median, and by about 0.3 e at most, in perchlorates, where our DFT code's match a calculation with all the electrons."}, "notes": ["Sites are numbered by element in the order of the structure's list, and are given only where an element's atoms differ by 0.05 e or more.", "A Bader charge is not an oxidation state: in a salt it's usually smaller, and in an alloy it also counts how the atoms share the space.", "Our own script averages the atoms' charges, and gives any maximum of the density on a bond between two like atoms of a non-metal or metalloid to those atoms.", "Electrons between the atoms, as in an electride, count as an atom's unless the density has a maximum there.", "The values leave out spin–orbit coupling.", "The remaining notes are on the crystal's structure and ground state.", "The magnetic orders were compared without spin–orbit coupling, which is strong on Ta, and can change which is lowest."], "caution": "The crystal's structure or ground state is in some doubt; see the notes after the results.", "structure": {"cell": {"a": 3.414, "c": 96.698}, "sites": [["Ta", "3a", 0, 0, 0], ["Ta", "3a", 0, 0, 0.2002], ["Ta", "3a", 0, 0, 0.4007], ["Ta", "3a", 0, 0, 0.7989], ["Mo", "3a", 0, 0, 0.6], ["Se", "3a", 0, 0, 0.1498], ["Se", "3a", 0, 0, 0.316], ["Se", "3a", 0, 0, 0.3507], ["Se", "3a", 0, 0, 0.5162], ["Se", "3a", 0, 0, 0.5509], ["Se", "3a", 0, 0, 0.7167], ["Se", "3a", 0, 0, 0.7514], ["Se", "3a", 0, 0, 0.9166], ["Se", "3a", 0, 0, 0.9501], ["S", "3a", 0, 0, 0.1167]], "relaxed_in": "r²SCAN+rVV10", "starting_structure": "a calculated one, made by putting other elements into a structure from the Materials Project or the Crystallography Open Database and relaxing it with the learned potential PET-OMat"}, "values": {"mean_charges_e": {"Ta": 1.66, "Mo": 1.1, "Se": -0.75, "S": -0.98}, "charges_of_unlike_sites_e": {"Ta1": 1.63, "Ta2": 1.63, "Ta3": 1.63, "Ta4": 1.76, "Se1": -0.8, "Se2": -0.82, "Se3": -0.81, "Se4": -0.81, "Se5": -0.82, "Se6": -0.81, "Se7": -0.8, "Se8": -0.54, "Se9": -0.54}, "mean_basin_volumes_Å3": {"Ta": 13.6, "Mo": 14.4, "Se": 25.8, "S": 24.1}}, "ground_state": {"method": "r²SCAN+rVV10", "program": "our DFT code", "energy_above_hull_meV_per_atom": 12, "magnetic_order": "ferromagnetic", "kind_of_order_is_decided_in_this_method": false}, "notes_on_the_results": {"notes": ["The remaining notes are on the crystal's structure and ground state.", "The magnetic order is undecided, since the lowest states are too close to rank with confidence. DFT often gives a metal weak moments that the real one lacks, so this one's may not be real."]}, "run_times": {"this_property": ["Our DFT code, r²SCAN+rVV10 single point with Bader charges (15 atoms, 512 k-points, spin-polarised): 1.8 min on 16 vCPUs (AMD EPYC)."]}}